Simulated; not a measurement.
{"formula": "Ba5B4O10F2", "space_group": "C2/c", "property": "electronic permittivity and Born charges", "method": {"name": "HSE06 perturbation theory, with the ions held, on the structure from r²SCAN", "program": "dft", "known_error": "In our tests of HSE06 on 19 crystals without moments, the electronic permittivity was typically 2% from the measured one, and at worst 35% too low."}, "notes": ["The indices and the reflectance, at normal incidence, hold well below the gap and above the vibrations, and the polarisability is by Clausius and Mossotti's relation. A single permittivity is a mean over directions, and the single index and the reflectance follow from the mean electronic permittivity. The principal indices are listed lowest first, and the birefringence is their spread.", "Tensors have x along a and y in the plane of a and b, and a Born tensor is that of the atom at its site's listed position, with a row for each direction of the field. An element's sites are numbered in the structure's order.", "The structure's stability wasn't tested in HSE06.", "The remaining notes are on the crystal's structure and ground state.", "The gap in r²SCAN is typically 20 to 30% too narrow, by our tests."], "values": {"electronic_permittivity": 2.83, "refractive_index": 1.68, "principal_refractive_indices": [1.67, 1.685, 1.693], "birefringence": 0.023, "reflectance_below_the_gap": 0.065, "electronic_polarisability_Å3_per_formula_unit": 28.6, "electronic_permittivity_tensor": [[2.83, 0, 0.02], [0, 2.87, 0], [0.02, 0, 2.8]], "born_charges_e": [{"site": "Ba1", "mean": 2.64, "tensor": [[2.66, 0, -0.01], [0, 2.57, 0], [-0.05, 0, 2.69]]}, {"site": "Ba2", "mean": 2.71, "tensor": [[2.59, 0.15, 0.11], [0.22, 2.83, 0], [0.12, -0.03, 2.72]]}, {"site": "Ba3", "mean": 2.66, "tensor": [[2.67, 0.02, 0.09], [0.01, 2.72, -0.11], [0.11, -0.11, 2.61]]}, {"site": "B1", "mean": 1.97, "tensor": [[2.29, 0.24, 0.68], [0.27, 2.53, -0.49], [0.61, -0.66, 1.09]]}, {"site": "B2", "mean": 1.99, "tensor": [[1.56, 0.99, -0.67], [0.94, 2.23, 0.42], [-0.54, 0.57, 2.19]]}, {"site": "O1", "mean": -1.87, "tensor": [[-2.2, 0.25, -0.45], [0.24, -1.77, 0.11], [-0.43, 0.14, -1.63]]}, {"site": "O2", "mean": -1.87, "tensor": [[-1.6, 0.02, 0.01], [0.08, -2.41, -0.35], [0.04, -0.37, -1.61]]}, {"site": "O3", "mean": -1.78, "tensor": [[-2.03, -0.67, 0.3], [-0.61, -1.76, 0.24], [0.26, 0.21, -1.56]]}, {"site": "O4", "mean": -1.89, "tensor": [[-1.75, -0.04, 0.05], [-0.09, -1.9, -0.32], [0, -0.37, -2.02]]}, {"site": "O5", "mean": -1.86, "tensor": [[-1.65, 0.51, -0.1], [0.46, -2.26, 0.24], [-0.15, 0.29, -1.65]]}, {"site": "F", "mean": -1.39, "tensor": [[-1.21, -0.19, -0.01], [-0.2, -1.49, 0.01], [0, -0.03, -1.48]]}]}, "structure": {"cell": {"a": 20.719, "b": 7.129, "c": 8.594, "beta": 95.05}, "sites": [["Ba", "4e", 0, 0.0537, 0.25], ["Ba", "8f", 0.0851, 0.3838, 0.607], ["Ba", "8f", 0.1998, 0.1127, 0.3065], ["B", "8f", 0.0943, 0.1828, 0.994], ["B", "8f", 0.1882, 0.3685, 0.9155], ["O", "8f", 0.0417, 0.2681, 0.9186], ["O", "8f", 0.0958, -0.0008, 0.54], ["O", "8f", 0.1503, 0.2983, 0.0346], ["O", "8f", 0.187, 0.2637, 0.7833], ["O", "8f", 0.2204, 0.469, 0.4414], ["F", "8f", 0.0805, 0.3235, 0.3033]], "relaxed_in": "r²SCAN", "starting_structure": "a measured one from the Crystallography Open Database"}, "ground_state": {"method": "r²SCAN", "program": "dft", "energy_above_hull_meV_per_atom": 0, "magnetic_order": "none"}, "run_times": {"this_property": ["HSE06 single point (42 atoms, 6 k-points): 46 s on 16 vCPUs (Intel Xeon).", "HSE06 DFPT permittivity and Born charges with their ground state (42 atoms, 6 k-points, further k-points of its own for the field's response): 2.4 min on 32 vCPUs (Intel Xeon).", "Together these used 89 vCPU-minutes."]}}